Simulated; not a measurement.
{"property": "local vibrational modes of a defect", "host": "germanium", "formula": "Ge", "defect": "an interstitial Li", "symbol": "Li_i", "charge": "+1", "space_group_of_the_host": "Fd-3m", "series": ["Local modes of an interstitial atom in germanium", "Local modes of Li_i in germanium, by charge", "Local modes of Li_i(+1) across hosts"], "method": "Every value is calculated by DFT, and not measured, in the plane-wave PAW program VASP 6.6.1, and is in the meta-GGA r²SCAN unless it's under another method's name. The cell has 64 sites, on the measured lattice (at 298 K, doi:10.1107/S0021889875010965), with a shifted 2×2×2 k-mesh, a cutoff of 500 eV and the PAW files Ge_d and Li_sv_GW. Its charge has a uniform background, and its forces no correction for that. Each run began with a rough one in PBEsol, from neutral atoms, whose mismatch in charge can set off a BRMIX warning there. The form and spin that it starts from were the lowest at this charge in HSE06, in a search of many sites, shapes and spins in our DFT code, on an earlier build, in which this charge is stable for some Fermi levels. That leaves out states whose carrier spreads into the host's bands. Such a search misses a lower form in about 4% of cases. r²SCAN relaxed that start, and moved the light atom (Li#1) by ±0.02 Å along three axes. The other force constants began as the perfect supercell's in r²SCAN, with guessed springs for new bonds. Those that a local mode needs were then calculated, by further moves along it, until at least 95% of it lay along calculated moves. That analysis is by our own code. To compare methods, r²SCAN, the screened hybrid HSE06 and the GGAs PBEsol and RPBE were each set to relax the defect in a cell of 64 sites with one k-point, and to move it there along the highest of those modes, up to three (only the highest of a degenerate set), allowing for a small change in their shape. All keep that one lattice. Each method's own would change its values. There is no dispersion term, spin–orbit coupling, temperature or zero-point expansion of the lattice.", "lab_check": "For modes of heavier atoms, r²SCAN passed a check against 45 measured lines in semiconductors, with none in an oxide. It found no mode for one. Its harmonic values of the rest were 2.0% off on average and 9% at worst, and its changes between defects in one host were 8% off, with the right sign in 269 of the 270 that were over 3%. HSE06 was about 2% off, and PBEsol and RPBE 3 to 4% too low. Over both H and heavier atoms, 45 isotope shifts were 4.6% off. Most of the measured lines were read in abstracts, reviews and tables, and no mode in a gap of the host's bands was among them.", "known_error": "No larger cell was tried in this host. In silicon, a cell of this size with this k-mesh mostly gave wavenumbers up to 3% lower than one of 216 sites, and another structure for H beside Pt or Ag. Harder PAW files at 950 eV changed 115 defects' modes by 0.5% on average and 7% at most. Moving every atom changed three defects' by at most 0.2%. A mode near a band's edge can count as local in one cell and not in another, and one can be missed if it's weakly localised, above all in a gap, or if it lies mostly on a displaced neighbour. Under 1,000 cm⁻¹ HSE06's values, which come from its forces, are now and then rough. ", "definitions": "A local mode here lies outside the perfect crystal's phonon bands (over 1% above their top, or in a gap and 2.5% clear of them), and has at least 30% of its kinetic energy on the light atoms and their neighbours. The defect's other atoms may have modes of their own, which are given apart, and only where they were calculated and lie over 2% above the bands. The point group is that of the atoms within about 3 Å of the defect, to 0.05 Å. Modes that it makes degenerate are given as one, at their mean, since the cell's shape and its k-points can split them, and can lower the point group too. Wavenumbers are harmonic unless they're called anharmonic, and are for each element's commonest isotope. Whether a mode shows in infrared absorption or Raman scattering isn't calculated. A light atom's force constants and own wavenumbers are with every other atom held, along its three principal axes, and aren't lines of a spectrum. Its quartiles are those of the wavenumbers among which its kinetic energy along that axis is shared once all atoms move. Inside the host's bands these are rough, since they rest mostly on the perfect crystal's force constants, and are no sharp lines. A small v is a vacancy.", "structure_in_r²SCAN": {"shape": "One Li lies between the sites, with 10 Ge at 2.53 to 2.85 Å.", "point_group": "Td", "atoms_Å": {"Li#1": "0.000 0.000 0.000", "Ge#2": "1.462 -1.460 1.460", "Ge#3": "-1.462 -1.459 -1.465", "Ge#4": "-1.462 1.465 1.460", "Ge#5": "1.461 1.465 -1.464", "Ge#6": "0.000 -2.848 -0.003", "Ge#7": "0.000 0.003 2.849", "Ge#8": "2.850 0.003 -0.002", "Ge#9": "-2.851 0.003 -0.003", "Ge#10": "0.000 0.003 -2.853", "Ge#11": "0.000 2.854 -0.003"}, "largest_force_left_eV/Å": 0.006}, "electrons_in_r²SCAN": {"net_spin_μB": 0, "least_gap_within_one_spin_at_the_k_point_eV": 0.92, "energies_of_other_net_spins_above_it_unrelaxed_with_64_sites_and_one_k_point_eV": {"2 μB": 0.83}}, "top_of_the_host's_phonon_bands_in_r²SCAN": "297 cm⁻¹, from the force constants of a perfect cell of 216 sites.", "local_modes": [{"r²SCAN_wavenumber_cm⁻¹": 374, "degeneracy": 3, "split_in_this_cell_into_cm⁻¹": [377, 375, 371], "lies": "26% above the host's phonon bands", "shares_of_its_kinetic_energy": {"Li#1": 0.8, "Ge#2": 0.04, "Ge#3": 0.04, "Ge#4": 0.04, "Ge#5": 0.04}, "isotopes_in_r²SCAN": [{"change": "⁶Li in place of ⁷Li at Li#1", "wavenumber_cm⁻¹": 399, "shift_cm⁻¹": 24.6}], "by_method_with_64_sites_and_one_k_point_cm⁻¹": {"r²SCAN": 381, "HSE06": 370, "PBEsol": 360, "RPBE": 368}, "methods'_range_as_%_of_their_mean": 5.8}], "light_atoms_in_r²SCAN": [{"atom": "Li#1", "neighbours_Å": {"Ge#2": 2.53, "Ge#3": 2.532, "Ge#4": 2.533, "Ge#5": 2.535, "Ge#6": 2.848, "Ge#7": 2.849, "Ge#8": 2.85, "Ge#9": 2.851, "Ge#10": 2.853, "Ge#11": 2.854}, "principal_axes": [{"axis": "-0.83 0.22 -0.51", "force_constant_eV/Å²": 3.21, "own_wavenumber_cm⁻¹": 353, "quartiles_cm⁻¹": [380, 380, 380]}, {"axis": "-0.12 0.83 0.55", "force_constant_eV/Å²": 3.18, "own_wavenumber_cm⁻¹": 351, "quartiles_cm⁻¹": [370, 370, 370]}, {"axis": "0.55 0.51 -0.66", "force_constant_eV/Å²": 3.11, "own_wavenumber_cm⁻¹": 347, "quartiles_cm⁻¹": [370, 370, 370]}]}], "bonds_by_method_with_64_sites_and_one_k_point_Å": {"mean from Li#1 to Ge#2, Ge#3, Ge#4 and Ge#5": {"r²SCAN": 2.532, "HSE06": 2.532, "PBEsol": 2.537, "RPBE": 2.54}}, "host_crystal": {"primitive_cell_Å": ["0.0000 2.8289 -2.8289", "-2.8285 -2.8288 0.0000", "0.0000 2.8289 2.8289"], "supercell_matrices": {"64 sites": [[2, 4, 2], [2, 0, 2], [2, 0, -2]]}}, "run_times": ["r²SCAN relaxation, force constants and local modes, in VASP, in the small cell, on a 2×2×2 k-mesh (65 atoms): 7,457 s on 32 vCPUs (AMD EPYC).", "r²SCAN relaxation and displacements, in VASP, in the small cell (65 atoms): 1,093 s on 16 vCPUs (Intel Xeon).", "HSE06 relaxation and displacements, in VASP, in the small cell (65 atoms): 6,227 s on 32 vCPUs (AMD EPYC).", "PBEsol relaxation and displacements, in VASP, in the small cell (65 atoms): 514 s on 16 vCPUs (Intel Xeon).", "RPBE relaxation and displacements, in VASP, in the small cell (65 atoms): 489 s on 16 vCPUs (AMD EPYC).", "r²SCAN single point at another spin, in VASP, in the small cell (65 atoms): 216 s on 32 vCPUs (AMD EPYC)."]}